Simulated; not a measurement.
{"formula": "K2CuPd3F12", "space_group": "C2/m", "property": "magnetic ground state among collinear orders", "method": {"name": "r²SCAN+U (U = 3 eV on Cu)", "program": "dft", "known_error": "It can choose the wrong order, or give one to a crystal that really has none, and on three antiferromagnets of divalent Cu in our tests, r²SCAN with a U made the strongest coupling 1.3 to 1.9 times the measured one. Its competing phases and elements may have used any of our builds. Put on one zero, their energies agreed within 0.13 meV per atom in nine of ten, but about one magnetic run in fifty ended in another state."}, "notes": ["The moments are spins alone, and a site's is that within a sphere whose radius is about 0.4 of its atom's shortest bond.", "A label such as Pd2 counts that element's sites, in the structure's order.", "Where Cu is beyond divalent, the gap and the moments can be false: r²SCAN with a U gave both to LaCuO₃, whose films are paramagnetic metals (Wang et al., arXiv:2504.07369, 2025).", "With a U, an order of the d orbitals can distort a crystal far more than it really does."], "caution": "Some of these results are doubtful; see the notes after them.", "values": {"magnetic_order": "antiferromagnetic", "kind_of_order_is_decided_in_this_method": true, "net_moment_μB_per_formula_unit": 0.0, "site_moments_μB": {"Cu": [0.77, -0.77], "Pd2": [1.31, -1.31], "F3": [0.03, -0.03], "F2": [0.15, -0.15]}, "list_of_orders": [{"order": "the ground state's order (spins opposed in all of the Cu–Pd2 pairs at 3.65 Å, none of the Pd2–Pd2 pairs at 6.30 Å and all at 6.65 Å)", "energy_meV_per_magnetic_atom": -1.3}, {"order": "spins opposed in all of the Cu–Pd2 pairs at 3.65 Å, none of the Pd2–Pd2 pairs at 6.30 Å and none at 6.65 Å", "energy_meV_per_magnetic_atom": 0}, {"order": "spins opposed in half of the Cu–Pd2 pairs at 3.65 Å, all of the Pd2–Pd2 pairs at 6.30 Å and none at 6.65 Å", "energy_meV_per_magnetic_atom": 9.5}]}, "structure": {"cell": {"a": 12.596, "b": 7.376, "c": 7.914, "beta": 125.67}, "sites": [["K", "4i", 0.3628, 0, 0.7159], ["Cu", "2a", 0, 0, 0], ["Pd", "2c", 0, 0, 0.5], ["Pd", "4e", 0.25, 0.25, 0], ["F", "4i", 0.0749, 0, 0.3467], ["F", "4i", 0.355, 0, 0.0669], ["F", "8j", 0.126, 0.1873, 0.6749], ["F", "8j", 0.1269, 0.1849, 0.0939]], "relaxed_in": "r²SCAN+U (U = 3 eV on Cu)", "starting_structure": "a calculated one from the Alexandria database"}, "ground_state": {"method": "r²SCAN+U", "program": "dft", "energy_above_hull_meV_per_atom": 61}, "notes_on_the_results": {"notes": ["By their coarse meshes of k-points, the list's energies can be several meV off.", "The crystal's relaxation began in space group R-3m with 18 atoms in the primitive cell, and didn't keep that symmetry.", "Spins are opposed in all of the Cu–Pd2 pairs at 3.65 Å and in none of the Pd2–Pd2 pairs at 3.69 Å.", "This is the lowest state found from 11 collinear starts. The list's distances and energies, per magnetic atom, are from rougher runs with fewer k-points, on the structure relaxed from parallel spins. With the full k-points, and relaxed only where that promised a gain, this state lies 1.1 meV per magnetic atom below the state that parallel spins led to. Relaxing this order promised next to no gain, so its structure is the one to which the parallel start relaxed. Some spins of a parallel start turned over by themselves, so there is no relaxed parallel state to compare with. The list leaves out further states, from +10.3 up. The atoms that count as magnetic here are all of the Cu and 2/3 of the Pd.", "The electrons with a U may settle in several states, and this is the lowest that a search found in this cell. The orbitals with a U have less symmetry than the starting structure, and the atoms were free to follow. A run that starts from free atoms' orbitals, with high parallel spins, ends instead in a metal. Before DFT's relaxation, which may have begun from a structure that a learned potential had relaxed, that lies 42 meV per atom above the lowest state that a search of the orbitals finds.", "The crystal has moments on Pd, which has no U, and in our tests on such compounds the gap in r²SCAN+U was typically a third of HSE06's."]}}